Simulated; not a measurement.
{"formula": "Y4Fe7Ge6", "space_group": "Im-3m", "property": "relaxed structure and formation energy", "method": {"name": "r²SCAN", "program": "dft", "known_error": "On magnetic metals in our tests, it missed measured formation enthalpies by 0.08 eV per atom and volumes by 2% on average. Its competing phases and elements may have used any of our builds. Put on one zero, their energies agreed within 0.13 meV per atom in nine of ten, but about one magnetic run in fifty ended in another state."}, "notes": ["A learned potential took the relaxation's first steps, and DFT finished it. No distortion of lower symmetry was looked for, except any that an order of spins or orbitals brings, so the crystal may be unstable against one.", "The hull is built from a list of measured and predicted phases of these elements, in the same method. Most of those were relaxed by a learned potential and then loosely by DFT, which in a few left the potential's cell as it was.", "In our tests the cohesive energies of 22 transition metals missed by 0.4 eV per atom on average, and a compound carries its elements' errors in proportion.", "The states at the Fermi level are averaged over about 0.1 eV.", "A label such as Fe1 counts that element's sites, in the structure's order.", "The formation energy is relative to hcp Y (ferromagnetic in r²SCAN, unlike the real metal; the moments lower that metal by about 40 meV per Y atom), ferromagnetic bcc Fe and diamond Ge.", "Our list of phases has no other structure of this formula, so none was compared.", "r²SCAN puts the magnetic metals Cr, Fe and Co too low in energy beside many of their compounds, so one that has been made can seem unstable, most of all where that element is among its competing phases. In our tests, the formation energies of CoSb, Co₂P, Zr₂Co, HfCo₂, FeGe, FeSi and Cr₃Si lay about 0.1 to 0.2 eV per atom above measured ones, but those of Pt's alloys with Cr or Fe (CrPt₃, FePt, FePt₃ and Fe₃Pt) lay about as far below.", "r²SCAN can give a metal moments that are too large, or that the real one lacks, and can choose the wrong order."], "values": {"formation_energy_eV_per_atom": -0.305, "energy_above_hull_meV_per_atom": 205, "cohesive_energy_eV_per_atom": 4.56, "band_gap_eV": 0.0, "states_at_fermi_level_per_eV_per_atom": 0.57, "unenhanced_sommerfeld_coefficient_mJ_per_K2_per_mol_of_atoms": 1.34, "density_g_per_cm3": 6.77, "volume_Å3_per_atom": 17.05, "magnetic_order": "antiferromagnetic", "kind_of_order_is_decided_in_this_method": true, "net_moment_μB_per_formula_unit": 0.0, "dimensions_of_bonding": 3, "is_polar": false, "nearest_neighbours_Å": {"Fe–Ge": 2.53, "Y–Fe": 2.95}, "neighbours": {"Y": "6 Fe at 2.95 Å and 6 Ge at 3.02 Å [distorted cuboctahedron]", "Fe1": "6 Ge at 2.74 Å [octahedron]", "Fe2": "4 Ge at 2.53 Å, 4 Fe at 2.95 Å and 4 Y at 2.95 Å", "Ge": "5 Fe (4 at 2.53 and 1 at 2.74 Å), 1 Ge at 2.87 Å and 4 Y at 3.02 Å"}, "lowest_mixture_of_other_formulas": [{"formula": "YFe2Ge2", "space_group": "I4/mmm", "share_of_atoms": 0.462, "formation_energy_eV_per_atom": -0.473, "structure_is_from": "the Materials Project"}, {"formula": "YGe", "space_group": "Cmcm", "share_of_atoms": 0.286, "formation_energy_eV_per_atom": -0.977, "structure_is_from": "the Materials Project"}, {"formula": "Fe9Ge", "space_group": "C2/m", "share_of_atoms": 0.252, "formation_energy_eV_per_atom": -0.05, "structure_is_by_analogy": true}], "energy_above_that_mixture_meV_per_atom": 205}, "structure": {"cell": {"a": 8.338}, "sites": [["Y", "8c", 0.25, 0.25, 0.25], ["Fe", "2a", 0, 0, 0], ["Fe", "12d", 0.25, 0, 0.5], ["Ge", "12e", 0.3281, 0, 0]], "relaxed_in": "r²SCAN", "before_relaxation": {"source": "a guess, made by putting other elements into a known structure and scaling its cell", "space_group": "Im-3m", "cell": {"a": 8.249}, "sites": [["Y", "8c", 0.25, 0.25, 0.25], ["Fe", "2a", 0, 0, 0], ["Fe", "12d", 0.25, 0, 0.5], ["Ge", "12e", 0.3174, 0, 0]]}}, "run_times": {"relaxation_and_ground_state": ["The learned potential PET-OMat, first guess at the structure, which DFT may not use (17 atoms): 12 s on 4 vCPUs (AMD EPYC).", "r²SCAN single point, 10 runs (17 atoms): from 14 s (5×5×5 k-mesh, light settings) to 55 s (5×5×5 k-mesh, spin-polarised, light settings) on 4 vCPUs (Intel Xeon), summing to 5.0 min.", "r²SCAN single point, 10 runs (spin-polarised): from 8 s (34 atoms, 54 k-points, light settings) to 42 s (17 atoms, 7×7×7 k-mesh) on 16 vCPUs, summing to 3.6 min.", "r²SCAN relaxation, 4 runs (spin-polarised): from 20 s (17 atoms, 6×6×6 k-mesh, 5 steps) to 56 s (17 atoms, 5×5×5 k-mesh, 7 steps) on 16 vCPUs, summing to 2.7 min.", "r²SCAN single point with band energies (34 atoms, 256 k-points, bands at 35 k-points, spin-polarised): 61 s on 16 vCPUs (AMD EPYC).", "Together these used 2.3 vCPU-hours."]}}